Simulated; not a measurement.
{"formula": "Y3Co4", "space_group": "Immm", "property": "magnetocrystalline anisotropy and orbital moments", "method": {"name": "r²SCAN with spin–orbit coupling, in the projected form, by second variation, summed by tetrahedra, without the spins' canting", "program": "dft", "known_error": "On 20 ferromagnetic metals in our tests, given their measured structures and orders, it had the measured easy direction for 16 and the anisotropy constant within a factor of two for 10, but another order can reverse its sign. r²SCAN has no unique form for spins that can tilt. On 60 random magnets with small cells, in the DFT code but with smearing, older PAW data and coarser k-meshes, the spin–orbit part in its multicollinear form, which we trust less, differed from the projected form's by a median of 21%, and had the other sign for 6."}, "notes": ["The anisotropy is for 0 K, and includes the dipolar energy. We haven't tested the orbital moments against measurements.", "The remaining notes are on the crystal's structure and ground state.", "r²SCAN puts the magnetic metals Cr, Fe and Co too low in energy beside many of their compounds, so one that has been made can seem unstable, most of all where that element is among its competing phases.", "r²SCAN can give a metal moments that are too large, or that the real one lacks, and can choose the wrong order."], "caution": "The crystal's structure or ground state is in some doubt; see the notes after the results.", "values": {"anisotropy_constant_MJ_per_m3": 0.024, "anisotropy_energy_meV_per_magnetic_atom": 0.0051, "easy_axis": "[0 1 −0.11]", "hard_axis": "[0 1 0.57]", "direction_is_clear_of_the_k_point_error": false, "orbital_moments_μB": {"spins along [0 1 −0.11]": {"Y2": -0.007, "Co1": 0.055, "Co2": 0.061}, "spins along a": {"Y2": -0.009, "Co1": 0.062, "Co2": 0.066}}}, "structure": {"cell": {"a": 3.91, "b": 4.113, "c": 16.833}, "sites": [["Y", "2a", 0, 0, 0], ["Y", "4j", 0.5, 0, 0.1864], ["Co", "4i", 0, 0, 0.4327], ["Co", "4j", 0.5, 0, 0.3679]], "relaxed_in": "r²SCAN", "starting_structure": "a calculated one from the Alexandria database"}, "ground_state": {"method": "r²SCAN", "program": "dft", "energy_above_hull_meV_per_atom": 22, "magnetic_order": "antiferromagnetic"}, "notes_on_the_results": {"notes": ["In the calculated order, spins are parallel out to 3.91 Å, and opposed in all of the Co1–Co1 pairs at 4.11 Å and in all of the Co2–Co2 pairs at 4.11 Å. An element's sites are numbered as they come in the structure. The real crystal's pattern can be another.", "Spin–orbit coupling is added to the collinear state by second variation. In r²SCAN the spin moments within atomic spheres are Y2 ±0.08, Co1 ±1.55, Co2 ±1.51 μB.", "The easiest direction comes out as [0 1 −0.11]. Spins along a cost 0.0051 meV per magnetic atom more, and along [0 1 0.57], the hardest, 0.0690. The barrier between the first two is K = 0.0242 MJ/m³, to within about 0.0158 from the k-points and how they are summed. K is too near its error, so which direction is easier isn't settled. The order has less symmetry than the crystal, and this is for the domain whose spins are reversed by the shortest step along [1 1 −1] and kept by that along [111].", "In meV per magnetic atom, the energy along a less that along [0 1 −0.11] is made of +0.0291 from spin–orbit coupling in second variation with smearing, +0.0067 from removing the smearing and −0.0306 from the dipolar fields between the atoms (without a sample's shape). Half the change in each element's spin–orbit energy is Y +0.0115, Co +0.0161. That splits what two elements cause together equally between them, and would add up to the first part if second order were exact.", "Orbital moments are means over a site's atoms, projected on orthogonalised (Löwdin) atomic orbitals, in second variation, and positive where parallel to the atom's spin.", "The dipolar part is summed over the spin density of the run without spin–orbit coupling. It leaves out each atom's field on itself, taking an atom to be all the points that lie nearest to it. With touching spheres as the atoms, it would be −0.0346 meV per magnetic atom, in place of −0.0306.", "In its projected form, r²SCAN sees the spin density only along the direction that is being tested, so a tilt of the spins away from that direction has no exchange field. Symmetry lets the spins cant when they lie along some of these directions. The projected form leaves out the energy of that canting, which can exceed the whole anisotropy, and reverse its sign.", "The finest k-mesh has 1,600 points. The directions' energies are summed on it by tetrahedra, which have no smearing but converge more slowly with the k-mesh. The density, the spin and orbital moments and the elements' shares have a Gaussian smearing of 0.1 eV. The PAW data and the cutoff, of 561 eV, are the defaults of the DFT code.", "The remaining notes are on the crystal's structure and ground state.", "In its magnetic order, a distortion strains the crystal by up to 0.2% and shifts atoms by up to 0.03 Å, which is averaged out in the structure that is given."]}, "run_times": {"this_property": ["r²SCAN single point (14 atoms, 200 k-points, spin-polarised): 72 s on 8 vCPUs (Intel Xeon).", "NumPy and SciPy, dipolar sum over the spin density: 10 s on 8 vCPUs (Intel Xeon).", "r²SCAN single point with force-theorem magnetic anisotropy, continued from the converged state (14 atoms, 200 k-points, 1,600-point k-mesh for the non-self-consistent bands, spin-polarised): 11 min on 8 vCPUs (Intel Xeon).", "Together these used 98 vCPU-minutes."]}}